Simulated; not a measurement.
{"formula": "In2NpBr4F2", "space_group": "C2/m", "property": "relaxed structure and formation energy", "method": {"name": "r²SCAN+rVV10", "program": "dft", "known_error": "On compounds of Pa to Cm in our tests, with or without rVV10, it missed over 50 measured formation enthalpies by 0.07 to 0.08 eV per atom and 147 volumes by 2.2% on average."}, "notes": ["The values with spin–orbit coupling rest on a further run, with no atom moved and the spins started along c. All the others leave it out. With Pa to Cm we haven't tested the coupling's effect on the formation energy against measurement, and it can differ much between functionals and between programs.", "The hull is built from a list of measured and predicted phases of these elements, in the same method. Most of those were relaxed by a learned potential and then loosely by DFT, which in a few left the potential's cell as it was.", "In our tests the cohesive energies of Th to Cm missed by up to 1 eV per atom.", "The formation energy is relative to fcc In, α-Np, solid Br₂ and F₂ molecules.", "Our list of phases has no other structure of this formula, so none was compared.", "A partly filled 5f shell has several states in r²SCAN, and a calculation can end in one that is up to 0.1 eV per atom above the lowest, with another gap and another ranking of the magnetic orders.", "The moments on neptunium are the spins alone, without the orbital moment, which opposes the spin and is usually as large or larger. The real moments on neptunium, and their order, may be quite different, or they may vanish.", "Neptunium has no stable isotope, so this crystal is radioactive.", "r²SCAN+rVV10 can choose the wrong magnetic order, or give one to a crystal that really has none."], "caution": "Some of these results are doubtful; see the notes after them.", "values": {"formation_energy_eV_per_atom": -1.838, "energy_above_hull_meV_per_atom": 176, "cohesive_energy_eV_per_atom": 3.83, "band_gap_eV": 1.37, "gap_is_direct": true, "least_direct_gap_eV": 1.37, "density_g_per_cm3": 5.38, "volume_Å3_per_atom": 28.24, "magnetic_order": "ferromagnetic", "kind_of_order_is_decided_in_this_method": false, "net_moment_μB_per_formula_unit": 3.0, "formation_energy_with_spin_orbit_eV_per_atom": -1.832, "band_gap_with_spin_orbit_eV": 1.34, "dimensions_of_bonding": 1, "is_polar": false, "nearest_neighbours_Å": {"Np–F": 2.11, "In–F": 2.63, "Np–Br": 2.79}, "neighbours": {"In": "1 F at 2.63 Å and 4 Br (2 at 3.19 and 2 at 3.43 Å) [2 more Br at 3.66 Å]", "Np": "2 F at 2.11 Å (180° apart) and 4 Br at 2.79 Å [NpF₂Br₄ octahedron]", "Br": "1 Np at 2.79 Å and 2 In at 3.19 and 3.43 Å", "F": "1 Np at 2.11 Å and 1 In at 2.63 Å"}, "lowest_mixture_of_other_formulas": [{"formula": "NpF3", "space_group": "P6_3cm", "share_of_atoms": 0.296, "formation_energy_eV_per_atom": -4.224, "structure_is_by_analogy": true}, {"formula": "In2NpBr5", "space_group": "Pnma", "share_of_atoms": 0.296, "formation_energy_eV_per_atom": -1.352, "structure_is_from": "Alexandria"}, {"formula": "In7Br9", "space_group": "Pa-3", "share_of_atoms": 0.247, "formation_energy_eV_per_atom": -0.812, "structure_is_from": "the Materials Project"}, {"formula": "InBr3", "space_group": "C2/m", "share_of_atoms": 0.161, "formation_energy_eV_per_atom": -1.007, "structure_is_from": "the Materials Project"}], "energy_above_that_mixture_meV_per_atom": 176}, "structure": {"cell": {"a": 11.675, "b": 7.744, "c": 5.719, "beta": 100.49}, "sites": [["In", "4i", 0.3082, 0, 0.6642], ["Np", "2a", 0, 0, 0], ["Br", "8j", 0.1122, 0.2557, 0.7812], ["F", "4i", 0.1414, 0, 0.2871]], "relaxed_in": "r²SCAN+rVV10", "before_relaxation": {"source": "a calculated one from the Alexandria database", "space_group": "C2/m", "cell": {"a": 12.481, "b": 7.95, "c": 5.818, "beta": 94.56}, "sites": [["In", "4i", 0.3192, 0, 0.7414], ["Np", "2a", 0, 0, 0], ["Br", "8j", 0.1178, 0.2546, 0.7868], ["F", "4i", 0.1177, 0, 0.2662]]}}, "notes_on_the_results": {"notes": ["DFT reaches this structure both by itself and after a learned potential has taken the relaxation's first steps. No distortion of lower symmetry was looked for, except any that an order of spins or orbitals brings, so the crystal may be unstable against one.", "Another state ties with parallel spins, which are shown by convention.", "The lowest orders that were compared lie within 1 meV per magnetic atom of each other, so in this method the crystal would order only below about 10 K, if at all, unless other pairs of spins couple more strongly.", "The crystal's relaxation moved far from the starting structure.", "Through its 4 Br and 1 F, In shares edges with 2 In and 1 Np, and corners with 3 Np. Through its 4 Br and 2 F, Np shares edges with 2 In, and corners with 6 In.", "The strongest bonds, judged by their lengths, form chains, and the shortest contact between those is In–Br at 3.43 Å.", "The magnetic order is undecided, since the lowest states are too close to rank with confidence.", "The gap depends on the order: in r²SCAN+rVV10 and on the same k-points, another state, with opposed spins and no net moment, has a gap that is 0.07 eV wider.", "The band gap is direct, at the zone-boundary point k = (0.5, 0.5, −0.5). Both edges of the gap belong to the majority spin. r²SCAN puts the filled 5f levels of neptunium too high and the empty ones too low, so the real gap may be much wider than r²SCAN's, as it was by 1.5 to 2 eV in our tests of three dioxides. Here k is in the reciprocal axes of the conventional cell."]}, "run_times": {"relaxation_and_ground_state": ["The learned potential PET-OMat, first guess at the structure, which DFT may not use (9 atoms): 10 s on 4 vCPUs (AMD EPYC).", "r²SCAN+rVV10 single point, 11 runs: from 14 s (9 atoms, 30 k-points, light settings) to 2.0 min (18 atoms, 15 k-points, spin-polarised, light settings) on 4 vCPUs (AMD EPYC), summing to 8.0 min.", "r²SCAN+rVV10 single point, 6 runs (spin-polarised, light settings): from 14 s (9 atoms, 72 k-points) to 70 s (18 atoms, 16 k-points) on 16 vCPUs (AMD EPYC), summing to 3.1 min.", "r²SCAN+rVV10 relaxation, 7 runs (spin-polarised): from 39 s (9 atoms, 30 k-points, 3 steps) to 6.8 min (9 atoms, 24 k-points, 24 steps) on 16 vCPUs (AMD EPYC), summing to 13 min.", "r²SCAN+rVV10 single point with band energies, 2 runs (9 atoms, 196 k-points, spin-polarised): 37 s (bands at 30 k-points) and 40 s (bands at 86 k-points) on 16 vCPUs (AMD EPYC).", "r²SCAN+rVV10 single point with band energies (9 atoms, 30 k-points, bands at 15 k-points, spin-polarised): 42 s on 4 vCPUs (AMD EPYC).", "r²SCAN+rVV10+SOC single point with band energies (9 atoms, 30 k-points, bands at 15 k-points): 82 s on 16 vCPUs (AMD EPYC).", "Together these used 5.6 vCPU-hours."]}}